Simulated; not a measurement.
{"pair": "S–Sb", "atomic_numbers": [16, 51], "series": ["Short-range repulsion between S and another atom", "Short-range repulsion between Sb and another atom"], "about": "The energy of two neutral atoms as they're pushed together, over that of the separate atoms in the same method. It sets how an ion scatters and slows in plasma etching, sputtering and implantation. Each value is that of the lowest electronic state found with the nuclei at rest. A real collision can be too fast to stay in that state, and can eject electrons, and in a solid the neighbours change the last few eV.", "method": "All-electron calculations in PySCF, spin-unrestricted, with scalar relativity (spin-free X2C), Gaussian nuclei, density fitting and no spin–orbit coupling. The basis is Dyall's uncontracted all-electron triple-zeta one, to which we added even-tempered diffuse functions, and d and f functions in its gaps. It has no counterpoise correction. Of the functionals, r²SCAN is the main one, and only ωB97M-V has a term for dispersion.", "search": "At each distance r²SCAN searched the spins and the numbers of filled σ, π, δ and φ orbitals, in the like double-zeta basis, with real orbitals and the symmetry C2v. It moved one electron at a time, tried the neighbouring distances' configurations and orbitals, and tried opposite spins on the two atoms. The other methods ranked up to twelve of its configurations within 2 eV of its lowest, in that basis. Its own lowest few and each of theirs were then run in the triple-zeta basis, where each method gives its lowest. They all start from r²SCAN's orbitals, so they can miss a state that it puts higher or lacks, as where Hartree–Fock would part the two spins further, or slide into another of the same symmetry. No solution's stability was tested, so one may be a saddle point, and too high. For each free atom, up to eight within 2 eV were run in every method. A d-block atom was also run from every high-spin filling of its s and d orbitals, and of their hybrids. Under about 100 eV, Hartree–Fock then made a like search of its own for the pair, and gives the lower of its two results. MP2 and CCSD(T) weren't run on that search's states.", "correlated_methods": "CCSD(T) is unrestricted MP2 in the triple-zeta basis, plus the difference between CCSD(T) and MP2 in the double-zeta one, without its highest empty orbitals. For the pair it's the lowest over the configurations that are lowest in r²SCAN, ωB97M-V or MP2. A run with an amplitude over 0.6 has broken down, and isn't counted, for the pair or for an atom. CCSD(T) also needs the same Hartree–Fock determinant in both bases. So under 100 eV it isn't given where a jump in the difference between their MP2 correlation energies suggests otherwise, as at about 0.2% of points. MP2 and CCSD(T) correlate the outer 21 of the 67 electrons, and are given only at distances where a gap still lies between those and the rest. In MP2 tests of four heavy pairs that freeze shallow shells, that raised the repulsion by up to 4% at 20 to 110 eV, and by up to 16% at a few eV.", "formulas": "ZBL, Kr–C and Molière aren't calculations of this pair. They're the general screened Coulomb formulas that simulators of sputtering and implantation use, with the last two on Firsov's screening length, as in SDTrimSP's manual (Mutzke et al., report IPP 2019-02).", "numerical_checks": "A sample of 89 pairs was searched again, about twice as widely. Atoms with open d shells are the hardest to search, and there is one such atom in 39 of those pairs, and two in 14. Of the sample's 1845 distances, the second search was over 0.05 eV lower at 5 (at worst by 0.08 eV, for Mg–La at 2.2 Å, or 4% of its energy of 2.11 eV), and the first at 4 (at worst by 0.12 eV, for Br–Zr at 2 Å, or 7.1% of its energy of -1.67 eV). At 24 test geometries of 12 pairs, a much finer grid, exact integrals on the same density, and dropping fewer nearly dependent functions each moved r²SCAN's repulsion by at most 0.004 eV, and at most 0.7%.", "lab_check": "This sort of pair hasn't been checked against measurements, which we have only for pairs of noble gases. Pairs of noble gases missed our check against 26 curves of 14 pairs, which were fitted to the scattering of fast beams between 1954 and 1974, and mostly come from one review (Leonas, Sov. Phys. Usp. 15, 266 (1973)). At the middles of those curves, from 0.4 to 78 eV, r²SCAN's closest approach is off by a mean 5.4% (the mark was 5%, the signed mean is +3.7% and the worst 13%), CCSD(T)'s by 5.4% and the ZBL formula's by 9.7%. In its changes between pairs, of a mean 0.61 Å, r²SCAN is off by 21% (the mark was a third), with the right sign in 219 of the 222 over 0.1 Å.", "free_atoms_in_r²SCAN": {"S": {"spin": 2, "highest_filled_level_eV": -6.39}, "Sb": {"spin": 3, "highest_filled_level_eV": -5.83}}, "energies_eV": [{"distance_Å": 0.25, "r²SCAN": 8598.2, "LDA": 8576.3, "PBE0": 8594.3, "ωB97M-V": 8599.1, "Hartree–Fock": 8613.1, "ZBL": 8661.3, "Kr–C": 8466.0, "Molière": 8461.9}, {"distance_Å": 0.3, "r²SCAN": 5743.3, "LDA": 5723.8, "PBE0": 5740.3, "ωB97M-V": 5744.4, "Hartree–Fock": 5759.4, "ZBL": 5627.0, "Kr–C": 5533.5, "Molière": 5724.1}, {"distance_Å": 0.35, "r²SCAN": 3940.1, "LDA": 3923.5, "PBE0": 3937.8, "ωB97M-V": 3941.1, "Hartree–Fock": 3954.9, "ZBL": 3814.9, "Kr–C": 3766.1, "Molière": 4052.5}, {"distance_Å": 0.4, "r²SCAN": 2765.0, "LDA": 2751.2, "PBE0": 2763.4, "ωB97M-V": 2766.0, "Hartree–Fock": 2777.7, "MP2": 2771.4, "CCSD(T)": 2772.6, "ZBL": 2674.1, "Kr–C": 2643.6, "Molière": 2962.6}, {"distance_Å": 0.45, "r²SCAN": 2002.7, "LDA": 1990.8, "PBE0": 2001.3, "ωB97M-V": 2003.7, "Hartree–Fock": 2014.1, "MP2": 2008.7, "CCSD(T)": 2009.4, "ZBL": 1925.4, "Kr–C": 1902.2, "Molière": 2216.6}, {"distance_Å": 0.5, "r²SCAN": 1493.5, "LDA": 1482.6, "PBE0": 1492.3, "ωB97M-V": 1494.5, "Hartree–Fock": 1503.7, "MP2": 1499.2, "CCSD(T)": 1499.7, "ZBL": 1417.1, "Kr–C": 1397.1, "Molière": 1687.1}, {"distance_Å": 0.6, "r²SCAN": 886.9, "LDA": 878.3, "PBE0": 885.7, "ωB97M-V": 887.1, "Hartree–Fock": 895.0, "MP2": 890.4, "CCSD(T)": 891.0, "ZBL": 808.4, "Kr–C": 791.9, "Molière": 1013.4}, {"distance_Å": 0.7, "r²SCAN": 531.6, "LDA": 524.8, "PBE0": 530.6, "ωB97M-V": 531.7, "Hartree–Fock": 537.9, "MP2": 533.6, "CCSD(T)": 534.2, "ZBL": 485.8, "Kr–C": 472.7, "Molière": 629.2}, {"distance_Å": 0.8, "r²SCAN": 323.5, "LDA": 318.4, "PBE0": 322.9, "ωB97M-V": 323.7, "Hartree–Fock": 328.5, "MP2": 324.3, "CCSD(T)": 324.9, "ZBL": 303.5, "Kr–C": 293.4, "Molière": 399.5}, {"distance_Å": 0.9, "r²SCAN": 204.9, "LDA": 200.8, "PBE0": 204.5, "ωB97M-V": 205.0, "Hartree–Fock": 209.1, "MP2": 205.1, "CCSD(T)": 205.7, "ZBL": 195.4, "Kr–C": 187.5, "Molière": 257.9}, {"distance_Å": 1.0, "r²SCAN": 134.5, "LDA": 131.1, "PBE0": 134.3, "ωB97M-V": 134.6, "Hartree–Fock": 138.5, "MP2": 134.6, "CCSD(T)": 135.2, "ZBL": 128.9, "Kr–C": 122.6, "Molière": 168.6}, {"distance_Å": 1.1, "r²SCAN": 90.25, "LDA": 87.27, "PBE0": 90.05, "ωB97M-V": 90.28, "Hartree–Fock": 93.96, "MP2": 90.25, "CCSD(T)": 90.8, "ZBL": 86.81, "Kr–C": 81.55, "Molière": 111.4}, {"distance_Å": 1.2, "r²SCAN": 60.6, "LDA": 57.94, "PBE0": 60.42, "ωB97M-V": 60.58, "Hartree–Fock": 64.13, "MP2": 60.61, "CCSD(T)": 61.12, "ZBL": 59.55, "Kr–C": 54.97, "Molière": 74.17}, {"distance_Å": 1.3, "r²SCAN": 39.91, "LDA": 37.52, "PBE0": 39.74, "ωB97M-V": 39.84, "Hartree–Fock": 43.24, "MP2": 39.92, "CCSD(T)": 40.39, "ZBL": 41.53, "Kr–C": 37.44, "Molière": 49.74}, {"distance_Å": 1.4, "r²SCAN": 25.27, "LDA": 23.14, "PBE0": 25.12, "ωB97M-V": 25.17, "Hartree–Fock": 28.38, "MP2": 25.29, "CCSD(T)": 25.71, "ZBL": 29.41, "Kr–C": 25.72, "Molière": 33.56}, {"distance_Å": 1.5, "r²SCAN": 15.0, "LDA": 13.1, "PBE0": 14.88, "ωB97M-V": 14.89, "Hartree–Fock": 17.91, "MP2": 15.05, "CCSD(T)": 15.41, "ZBL": 21.11, "Kr–C": 17.79, "Molière": 22.76}, {"distance_Å": 1.6, "r²SCAN": 7.938, "LDA": 6.237, "PBE0": 7.858, "ωB97M-V": 7.838, "Hartree–Fock": 10.69, "MP2": 8.034, "CCSD(T)": 8.329, "ZBL": 15.35, "Kr–C": 12.37, "Molière": 15.5}, {"distance_Å": 1.8, "r²SCAN": 0.128, "LDA": -1.298, "PBE0": 0.113, "ωB97M-V": 0.072, "Hartree–Fock": 2.727, "MP2": 0.318, "CCSD(T)": 0.511, "ZBL": 8.402, "Kr–C": 6.067, "Molière": 7.274}, {"distance_Å": 2.0, "r²SCAN": -2.887, "LDA": -4.172, "PBE0": -2.844, "ωB97M-V": -2.87, "Hartree–Fock": -0.275, "MP2": -2.615, "CCSD(T)": -2.509, "ZBL": 4.782, "Kr–C": 3.017, "Molière": 3.456}, {"distance_Å": 2.2, "r²SCAN": -3.615, "LDA": -4.844, "PBE0": -3.519, "ωB97M-V": -3.498, "Hartree–Fock": -1.076, "MP2": -3.278, "CCSD(T)": -3.268, "ZBL": 2.809, "Kr–C": 1.516, "Molière": 1.659}], "closest_approach": {"about": "The turning point of a head-on collision with that energy in the centre-of-mass frame, by interpolating each method's energies.", "values": [{"energy_eV": 1, "distance_Å": {"r²SCAN": 1.765, "LDA": 1.717, "PBE0": 1.764, "ωB97M-V": 1.763, "Hartree–Fock": 1.885, "MP2": 1.772, "CCSD(T)": 1.78, "ZBL": 2.616, "Kr–C": 2.322, "Molière": 2.339}, "formulas'_errors_in_%_of_r²SCAN's_distance": {"ZBL": 48.2, "Kr–C": 31.6, "Molière": 32.5}, "of_the_methods_but_Hartree–Fock": {"spread_in_%_of_r²SCAN's_distance": 3.6, "against_ZBL": "all stop the atoms closer together"}}, {"energy_eV": 3, "distance_Å": {"r²SCAN": 1.704, "LDA": 1.666, "PBE0": 1.702, "ωB97M-V": 1.701, "Hartree–Fock": 1.789, "MP2": 1.707, "CCSD(T)": 1.714, "ZBL": 2.175, "Kr–C": 2.002, "Molière": 2.038}, "formulas'_errors_in_%_of_r²SCAN's_distance": {"ZBL": 27.6, "Kr–C": 17.5, "Molière": 19.6}, "of_the_methods_but_Hartree–Fock": {"spread_in_%_of_r²SCAN's_distance": 2.8, "against_ZBL": "all stop the atoms closer together"}}, {"energy_eV": 10, "distance_Å": {"r²SCAN": 1.566, "LDA": 1.54, "PBE0": 1.565, "ωB97M-V": 1.565, "Hartree–Fock": 1.612, "MP2": 1.568, "CCSD(T)": 1.573, "ZBL": 1.741, "Kr–C": 1.659, "Molière": 1.715}, "formulas'_errors_in_%_of_r²SCAN's_distance": {"ZBL": 11.1, "Kr–C": 5.9, "Molière": 9.5}, "of_the_methods_but_Hartree–Fock": {"spread_in_%_of_r²SCAN's_distance": 2.1, "against_ZBL": "all stop the atoms closer together"}}, {"energy_eV": 30, "distance_Å": {"r²SCAN": 1.364, "LDA": 1.348, "PBE0": 1.363, "ωB97M-V": 1.363, "Hartree–Fock": 1.387, "MP2": 1.364, "CCSD(T)": 1.367, "ZBL": 1.394, "Kr–C": 1.359, "Molière": 1.429}, "formulas'_errors_in_%_of_r²SCAN's_distance": {"ZBL": 2.2, "Kr–C": -0.4, "Molière": 4.8}, "of_the_methods_but_Hartree–Fock": {"spread_in_%_of_r²SCAN's_distance": 1.4, "against_ZBL": "all stop the atoms closer together"}}, {"energy_eV": 100, "distance_Å": {"r²SCAN": 1.074, "LDA": 1.066, "PBE0": 1.074, "ωB97M-V": 1.074, "Hartree–Fock": 1.084, "MP2": 1.074, "CCSD(T)": 1.076, "ZBL": 1.064, "Kr–C": 1.05, "Molière": 1.126}, "formulas'_errors_in_%_of_r²SCAN's_distance": {"ZBL": -1.0, "Kr–C": -2.3, "Molière": 4.9}, "of_the_methods_but_Hartree–Fock": {"spread_in_%_of_r²SCAN's_distance": 0.9, "against_ZBL": "all stop the atoms farther apart"}}, {"energy_eV": 300, "distance_Å": {"r²SCAN": 0.816, "LDA": 0.812, "PBE0": 0.816, "ωB97M-V": 0.816, "Hartree–Fock": 0.819, "MP2": 0.816, "CCSD(T)": 0.817, "ZBL": 0.803, "Kr–C": 0.795, "Molière": 0.865}, "formulas'_errors_in_%_of_r²SCAN's_distance": {"ZBL": -1.6, "Kr–C": -2.5, "Molière": 6.0}, "of_the_methods_but_Hartree–Fock": {"spread_in_%_of_r²SCAN's_distance": 0.5, "against_ZBL": "all stop the atoms farther apart"}}, {"energy_eV": 1000, "distance_Å": {"r²SCAN": 0.576, "LDA": 0.575, "PBE0": 0.576, "ωB97M-V": 0.577, "Hartree–Fock": 0.578, "MP2": 0.577, "CCSD(T)": 0.577, "ZBL": 0.561, "Kr–C": 0.558, "Molière": 0.603}, "formulas'_errors_in_%_of_r²SCAN's_distance": {"ZBL": -2.7, "Kr–C": -3.3, "Molière": 4.6}, "of_the_methods_but_Hartree–Fock": {"spread_in_%_of_r²SCAN's_distance": 0.5, "against_ZBL": "all stop the atoms farther apart"}}, {"energy_eV": 3000, "distance_Å": {"r²SCAN": 0.3881, "LDA": 0.3874, "PBE0": 0.388, "ωB97M-V": 0.3881, "Hartree–Fock": 0.3887, "ZBL": 0.3834, "Kr–C": 0.3817, "Molière": 0.3979}, "formulas'_errors_in_%_of_r²SCAN's_distance": {"ZBL": -1.2, "Kr–C": -1.6, "Molière": 2.5}, "of_the_methods_but_Hartree–Fock": {"spread_in_%_of_r²SCAN's_distance": 0.2, "against_ZBL": "all stop the atoms farther apart"}}]}, "momentum_transfer_cross_section": {"about": "The classical scattering integral of 1 − cos θ over the impact area, at that energy in the centre-of-mass frame, by our own quadrature. A calculated curve counts only where it's positive, so the pair's attraction is left out. The nuclear stopping is the energy that the moving atom loses to one at rest, integrated over the impact area, and so is that area times half its loss in a head-on collision. It's for the elements' mean masses, and leaves out electronic stopping.", "values": [{"energy_eV": 100, "area_Å²": {"r²SCAN": 4.32, "LDA": 4.25, "PBE0": 4.31, "ωB97M-V": 4.32, "Hartree–Fock": 4.4, "MP2": 4.32, "CCSD(T)": 4.33, "ZBL": 4.19, "Kr–C": 4.07, "Molière": 4.62}, "formulas'_errors_in_%_of_r²SCAN's_area": {"ZBL": -2.8, "Kr–C": -5.7, "Molière": 7.0}, "nuclear_stopping": {"S on Sb": {"energy_in_the_laboratory_eV": 126, "eV_Å²": {"r²SCAN": 180.0, "ZBL": 175.0}}, "Sb on S": {"energy_in_the_laboratory_eV": 480, "eV_Å²": {"r²SCAN": 683.0, "ZBL": 664.0}}}}, {"energy_eV": 300, "area_Å²": {"r²SCAN": 2.56, "LDA": 2.53, "PBE0": 2.55, "ωB97M-V": 2.56, "Hartree–Fock": 2.58, "MP2": 2.56, "CCSD(T)": 2.56, "ZBL": 2.46, "Kr–C": 2.41, "Molière": 2.83}, "formulas'_errors_in_%_of_r²SCAN's_area": {"ZBL": -3.8, "Kr–C": -5.6, "Molière": 10.9}, "nuclear_stopping": {"S on Sb": {"energy_in_the_laboratory_eV": 379, "eV_Å²": {"r²SCAN": 320.0, "ZBL": 308.0}}, "Sb on S": {"energy_in_the_laboratory_eV": 1439, "eV_Å²": {"r²SCAN": 1210.0, "ZBL": 1170.0}}}}, {"energy_eV": 1000, "area_Å²": {"r²SCAN": 1.33, "LDA": 1.32, "PBE0": 1.33, "ωB97M-V": 1.33, "Hartree–Fock": 1.34, "MP2": 1.33, "CCSD(T)": 1.33, "ZBL": 1.25, "Kr–C": 1.24, "Molière": 1.47}, "formulas'_errors_in_%_of_r²SCAN's_area": {"ZBL": -5.6, "Kr–C": -6.8, "Molière": 10.3}, "nuclear_stopping": {"S on Sb": {"energy_in_the_laboratory_eV": 1263, "eV_Å²": {"r²SCAN": 554.0, "ZBL": 523.0}}, "Sb on S": {"energy_in_the_laboratory_eV": 4798, "eV_Å²": {"r²SCAN": 2100.0, "ZBL": 1990.0}}}}, {"energy_eV": 3000, "area_Å²": {"r²SCAN": 0.638, "LDA": 0.635, "PBE0": 0.638, "ωB97M-V": 0.638, "Hartree–Fock": 0.641, "ZBL": 0.615, "Kr–C": 0.61, "Molière": 0.691}, "formulas'_errors_in_%_of_r²SCAN's_area": {"ZBL": -3.6, "Kr–C": -4.4, "Molière": 8.2}, "nuclear_stopping": {"S on Sb": {"energy_in_the_laboratory_eV": 3790, "eV_Å²": {"r²SCAN": 798.0, "ZBL": 769.0}}, "Sb on S": {"energy_in_the_laboratory_eV": 14394, "eV_Å²": {"r²SCAN": 3030.0, "ZBL": 2920.0}}}}]}, "electronic_states": {"about": "In r²SCAN. The screening is the energy as a share of the bare nuclei's repulsion. The spin is the excess of electrons with one spin over those with the other, or 2S. Where S² is well over S(S + 1), the determinant mixes several spin states, and its spin needn't be the true ground state's. Other methods' spins are given where their lowest configuration's differs. A dipole is positive if the second atom's end is. The next configuration's energy is over the lowest's, and is given only where one that was run lies within 1 eV. It has to differ in its numbers of σ, π, δ or φ electrons, or of doubly filled orbitals.", "values": [{"distance_Å": 0.25, "screening": 0.183, "electrons": "27 σ, 28 π, 12 δ", "spin": 1, "S²": 0.75, "highest_filled_level_eV": -2.5, "dipole_D": 3.18, "starts_tried": 7}, {"distance_Å": 0.3, "screening": 0.147, "electrons": "27 σ, 28 π, 12 δ", "spin": 1, "S²": 0.75, "highest_filled_level_eV": -2.39, "dipole_D": 4.11, "starts_tried": 10}, {"distance_Å": 0.35, "screening": 0.117, "electrons": "27 σ, 28 π, 12 δ", "spin": 1, "S²": 0.75, "highest_filled_level_eV": -1.75, "dipole_D": -0.4, "starts_tried": 13}, {"distance_Å": 0.4, "screening": 0.0941, "electrons": "28 σ, 28 π, 11 δ", "spin": 1, "S²": 0.76, "highest_filled_level_eV": -1.04, "dipole_D": -2.8, "spin_in_other_methods": {"Hartree–Fock": 3}, "starts_tried": 17}, {"distance_Å": 0.45, "screening": 0.0767, "electrons": "28 σ, 29 π, 10 δ", "spin": 3, "S²": 3.75, "highest_filled_level_eV": -2.07, "dipole_D": -2.76, "next_configuration_eV": 0.97, "starts_tried": 27}, {"distance_Å": 0.5, "screening": 0.0636, "electrons": "28 σ, 29 π, 10 δ", "spin": 3, "S²": 3.75, "highest_filled_level_eV": -1.7, "dipole_D": -2.07, "next_configuration_eV": 0.29, "starts_tried": 23}, {"distance_Å": 0.6, "screening": 0.0453, "electrons": "30 σ, 29 π, 8 δ", "spin": 1, "S²": 0.79, "highest_filled_level_eV": -3.17, "dipole_D": -1.52, "next_configuration_eV": 0.55, "starts_tried": 17}, {"distance_Å": 0.7, "screening": 0.0317, "electrons": "30 σ, 29 π, 8 δ", "spin": 1, "S²": 0.76, "highest_filled_level_eV": -2.79, "dipole_D": 0.92, "starts_tried": 14}, {"distance_Å": 0.8, "screening": 0.022, "electrons": "30 σ, 29 π, 8 δ", "spin": 1, "S²": 0.76, "highest_filled_level_eV": -2.78, "dipole_D": 1.34, "starts_tried": 12}, {"distance_Å": 0.9, "screening": 0.0157, "electrons": "30 σ, 29 π, 8 δ", "spin": 1, "S²": 0.76, "highest_filled_level_eV": -2.77, "dipole_D": 0.94, "starts_tried": 12}, {"distance_Å": 1.0, "screening": 0.0115, "electrons": "30 σ, 29 π, 8 δ", "spin": 1, "S²": 0.76, "highest_filled_level_eV": -2.81, "dipole_D": 0.37, "starts_tried": 12}, {"distance_Å": 1.1, "screening": 0.00845, "electrons": "30 σ, 29 π, 8 δ", "spin": 1, "S²": 0.76, "highest_filled_level_eV": -2.88, "dipole_D": -0.14, "starts_tried": 12}, {"distance_Å": 1.2, "screening": 0.00619, "electrons": "30 σ, 29 π, 8 δ", "spin": 1, "S²": 0.76, "highest_filled_level_eV": -2.96, "dipole_D": -0.51, "starts_tried": 20}, {"distance_Å": 1.3, "screening": 0.00442, "electrons": "30 σ, 29 π, 8 δ", "spin": 1, "S²": 0.76, "highest_filled_level_eV": -3.05, "dipole_D": -0.67, "starts_tried": 18}, {"distance_Å": 1.4, "screening": 0.00301, "electrons": "30 σ, 29 π, 8 δ", "spin": 1, "S²": 0.76, "highest_filled_level_eV": -3.17, "dipole_D": -0.62, "starts_tried": 16}, {"distance_Å": 1.5, "screening": 0.00192, "electrons": "30 σ, 29 π, 8 δ", "spin": 1, "S²": 0.76, "highest_filled_level_eV": -3.32, "dipole_D": -0.41, "starts_tried": 12}, {"distance_Å": 1.6, "screening": 0.00108, "electrons": "30 σ, 29 π, 8 δ", "spin": 1, "S²": 0.76, "highest_filled_level_eV": -3.51, "dipole_D": -0.1, "starts_tried": 11}, {"distance_Å": 1.8, "screening": 1.96e-05, "electrons": "30 σ, 29 π, 8 δ", "spin": 1, "S²": 0.76, "highest_filled_level_eV": -3.93, "dipole_D": 0.66, "starts_tried": 10}, {"distance_Å": 2.0, "screening": -0.000491, "electrons": "30 σ, 29 π, 8 δ", "spin": 1, "S²": 0.76, "highest_filled_level_eV": -4.36, "dipole_D": 1.44, "starts_tried": 15}, {"distance_Å": 2.2, "screening": -0.000677, "electrons": "30 σ, 29 π, 8 δ", "spin": 1, "S²": 0.76, "highest_filled_level_eV": -4.76, "dipole_D": 2.16, "starts_tried": 26}]}, "convergence_with_the_basis": [{"distance_Å": 0.4, "r²SCAN_eV": {"double_zeta": 2789.5, "triple_zeta": 2765.0, "quadruple_zeta": 2760.2}, "triple_over_quadruple_in_%": 0.2}, {"distance_Å": 0.8, "r²SCAN_eV": {"double_zeta": 327.5, "triple_zeta": 323.5, "quadruple_zeta": 323.0}, "triple_over_quadruple_in_%": 0.2}, {"distance_Å": 1.4, "r²SCAN_eV": {"double_zeta": 25.67, "triple_zeta": 25.27, "quadruple_zeta": 25.19}, "triple_over_quadruple_in_%": 0.3}, {"distance_Å": 1.6, "r²SCAN_eV": {"double_zeta": 8.15, "triple_zeta": 7.938, "quadruple_zeta": 7.89}, "triple_over_quadruple_in_%": 0.6}], "against_VASP": {"about": "How close VASP's PAW files can come. These are other runs than those above: r²SCAN without spin and with Fermi smearing of 0.3 eV, for the pair and its atoms, so that both codes treat spin and occupations alike. The values are free energies. VASP had its PBE-made files, a cubic box of 11 Å and the stated cutoff. Its error is against PySCF with all electrons, and includes those of its frozen cores, its overlapping spheres, its cutoff and its box, and that of PySCF's basis. The box's reached 3.5% in tests with Cs, at 3 eV. VASP's error is given as a percentage only where the all-electron repulsion is over 3 eV. A null is a run that didn't converge or finish, as VASP's may not where its spheres overlap far.", "values": [{"distance_Å": 0.9, "all_electrons_eV": 203.5, "VASP_eV": {"S and Sb at 400 eV": 171.0, "S_h and Sb_sv_GW at 900 eV": 171.6}, "error_in_%": {"S and Sb at 400 eV": -16.0, "S_h and Sb_sv_GW at 900 eV": -15.7}}, {"distance_Å": 1.0, "all_electrons_eV": 133.1, "VASP_eV": {"S and Sb at 400 eV": 129.4, "S_h and Sb_sv_GW at 900 eV": 121.9}, "error_in_%": {"S and Sb at 400 eV": -2.8, "S_h and Sb_sv_GW at 900 eV": -8.4}}, {"distance_Å": 1.1, "all_electrons_eV": 88.82, "VASP_eV": {"S and Sb at 400 eV": 95.02, "S_h and Sb_sv_GW at 900 eV": 86.06}, "error_in_%": {"S and Sb at 400 eV": 7.0, "S_h and Sb_sv_GW at 900 eV": -3.1}}, {"distance_Å": 1.2, "all_electrons_eV": 59.17, "VASP_eV": {"S and Sb at 400 eV": 66.4, "S_h and Sb_sv_GW at 900 eV": 58.83}, "error_in_%": {"S and Sb at 400 eV": 12.2, "S_h and Sb_sv_GW at 900 eV": -0.6}}, {"distance_Å": 1.3, "all_electrons_eV": 38.48, "VASP_eV": {"S and Sb at 400 eV": 43.65, "S_h and Sb_sv_GW at 900 eV": 38.43}, "error_in_%": {"S and Sb at 400 eV": 13.5, "S_h and Sb_sv_GW at 900 eV": -0.1}}, {"distance_Å": 1.4, "all_electrons_eV": 23.83, "VASP_eV": {"S and Sb at 400 eV": 26.86, "S_h and Sb_sv_GW at 900 eV": 23.7}, "error_in_%": {"S and Sb at 400 eV": 12.7, "S_h and Sb_sv_GW at 900 eV": -0.5}}, {"distance_Å": 1.5, "all_electrons_eV": 13.55, "VASP_eV": {"S and Sb at 400 eV": 15.16, "S_h and Sb_sv_GW at 900 eV": 13.4}, "error_in_%": {"S and Sb at 400 eV": 11.9, "S_h and Sb_sv_GW at 900 eV": -1.1}}, {"distance_Å": 1.6, "all_electrons_eV": 6.482, "VASP_eV": {"S and Sb at 400 eV": 7.3, "S_h and Sb_sv_GW at 900 eV": 6.35}, "error_in_%": {"S and Sb at 400 eV": 12.6, "S_h and Sb_sv_GW at 900 eV": -2.0}}, {"distance_Å": 1.8, "all_electrons_eV": -1.339, "VASP_eV": {"S and Sb at 400 eV": -1.153, "S_h and Sb_sv_GW at 900 eV": -1.413}}, {"distance_Å": 2.0, "all_electrons_eV": -4.363, "VASP_eV": {"S and Sb at 400 eV": -4.341, "S_h and Sb_sv_GW at 900 eV": -4.399}}, {"distance_Å": 2.2, "all_electrons_eV": -5.1, "VASP_eV": {"S and Sb at 400 eV": -5.111, "S_h and Sb_sv_GW at 900 eV": -5.116}}]}, "run_times": ["a free atom's levels in PySCF, in r²SCAN and then Hartree–Fock, to choose its frozen core, 2 runs (1 atoms): 3 to 17 s each on 16 vCPUs (AMD EPYC).", "all-electron runs of a free atom in PySCF: a search of its configurations in r²SCAN, and then LDA, PBE0, ωB97M-V, Hartree–Fock, MP2 and CCSD(T), 2 runs (1 atoms): 8 to 137 s each on 16 vCPUs (AMD EPYC, Intel Xeon).", "all-electron runs of the pair at each distance in PySCF: a search of its configurations in r²SCAN, and then LDA, PBE0, ωB97M-V, Hartree–Fock, MP2 and CCSD(T) (2 atoms): 1,478 s on 32 vCPUs (Intel Xeon).", "a search of the pair's configurations, in all-electron Hartree–Fock in PySCF (2 atoms): 441 s on 16 vCPUs (Intel Xeon).", "all-electron r²SCAN single points without spin in PySCF, of the pair and its atoms (2 atoms): 76 s on 16 vCPUs (Intel Xeon)."]}